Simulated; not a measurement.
{"formula": "TaVB4", "space_group": "Immm", "property": "magnetic ground state among collinear orders", "method": {"name": "r²SCAN", "program": "dft", "known_error": "On metals of V to Ni other than oxides and halides in our tests, it told rightly whether a magnet has a net moment or is an antiferromagnet in 82 of 96, made strong magnets' net moments 14% too large on average, and gave moments to 13 of 22 that have no magnetic order. Its competing phases and elements may have used any of our builds. Put on one zero, their energies agreed within 0.13 meV per atom in nine of ten, but about one magnetic run in fifty ended in another state."}, "notes": ["The moments are spins alone, and a site's is that within a sphere whose radius is about 0.4 of its atom's shortest bond.", "The values with spin–orbit coupling rest on a further run, with no atom moved and the spins started along c. All the others leave it out.", "Plain r²SCAN's moments in the antiferromagnetic metals that we tested were about right where the measured ones are large, but 1 to 2 μB too high where those are about 2 μB or less. Plain r²SCAN also gives moments, small or large, to many metals that have no magnetic order."], "caution": "Some of these results are doubtful; see the notes after them.", "structure": {"cell": {"a": 3.041, "b": 5.266, "c": 6.42}, "sites": [["Ta", "2a", 0, 0, 0], ["V", "2c", 0.5, 0.5, 0], ["B", "8l", 0, 0.3333, 0.2473]], "relaxed_in": "r²SCAN", "starting_structure": "a calculated one from the Open Quantum Materials Database"}, "values": {"magnetic_order": "antiferromagnetic", "kind_of_order_is_decided_in_this_method": true, "net_moment_μB_per_formula_unit": 0.0, "site_moments_μB": {"Ta": [0.03, -0.03], "V": [0.78, -0.78]}, "with_spin_orbit": {"sizes_of_spin_moments_μB": {"V": 0.74}}, "without_it_on_the_same_k_points": {"sizes_of_spin_moments_μB": {"V": 0.74}}, "list_of_orders": [{"order": "the ground state's order (spins opposed in all of the V–V pairs at 3.04 Å and half at 4.41 Å)", "energy_meV_per_magnetic_atom": -20}, {"order": "parallel spins (0.4 μB on V)", "energy_meV_per_magnetic_atom": 0}, {"order": "spins opposed in none of the V–V pairs at 3.04 Å and all at 4.41 Å (0.4 μB on V)", "energy_meV_per_magnetic_atom": 4.3}, {"order": "spins opposed in half of the V–V pairs at 3.04 Å and 3/4 at 4.41 Å (0.3 μB on V)", "energy_meV_per_magnetic_atom": 5.5}]}, "ground_state": {"method": "r²SCAN", "program": "dft", "energy_above_hull_meV_per_atom": 42}, "notes_on_the_results": {"notes": ["By their coarse meshes of k-points, the list's energies can be several meV off.", "Another structure of this formula, one from the Materials Project in space group P6/mmm, lies 6 meV per atom below the crystal.", "Spins are opposed in all of the V–V pairs at 3.04 Å. The spins form alternating (110) layers, 2.6 Å apart.", "This is the lowest state found from eight collinear starts. The list's distances and energies, per V, are from rougher runs with fewer k-points, on the structure relaxed from parallel spins. With the two compared states relaxed and with the full k-points, this state lies 21 meV per V below parallel spins. The list leaves out the state without moments, which lies at +12.3."]}}